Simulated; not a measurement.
{"material": "amorphous La₀.₉Ca₀.₁O₁.₄₅ on Si", "family": "amorphous insulators on silicon, germanium and other cubic channels", "design": {"channel": "Si", "host": "La", "guest": "Ca", "share": 0.1, "nitrogen": 0}, "what": "one cell of amorphous La₀.₉Ca₀.₁O₁.₄₅", "formula": "Ca4La34O55", "method": "Quenched from the melt with the learned potential PET-MAD, which also gave the vibrations, and relaxed with its cell in r²SCAN (our DFT code). The gap with vibrations is from one snapshot, so its difference from the gap at rest is noisy. A gap is at Γ. It passes over one filled level for every 20 anions, and up to as many empty ones that are spread over fewer than ten atoms. The optical permittivity is from r²SCAN in VASP.", "check_against_measurements": {"summary": "This method failed its check, against internal photoemission from one group on 12 channels and photoemission from seven groups on silicon. Between channels, a change in the insulator's conduction edge over the channel's valence edge was 0.68 eV off (root mean square), where 0.5 was allowed and predicting no change gives 0.70. A change of insulator was 0.69 eV off for electrons, against 0.64, and 0.87 for holes, against 0.92. Without silica, both were about twice as far off as predicting no change. Against internal photoemission, the conduction edges of insulators other than silica lay 0.5 eV too low on silicon, on average, and 0.5 eV too high on germanium. Barriers for holes were 0.7 eV too high on average, and Al₂O₃'s and HfO₂'s on silicon 0.9 to 2.3 eV too high. Nine of the alloy channels weren't compared, SiGe among them. The channel's gap, which the barrier for electrons subtracts, is unchecked, as are the density, the permittivity and the bonds.", "properties": {}}, "caveats": ["By our own rule, a cell is partly crystallised if its cations' strongest Bragg peak is over half a perfect crystal's. Glassy ones have 0.15 to 0.4 of it, and some lie between.", "The hybrid's gaps of these glasses can miss those of real films by about 2 eV either way. Silica's is 9.9 eV against a measured 8.9 (Afanas'ev and Stesmans, 2000)."], "quench_ps": 13.8, "partly_crystallised": false, "density_g_cm3": 5.647, "optical_permittivity_zz": 4.076, "gap_ev": {"r2scan": 3.169, "hse06": 4.933, "dielectric_dependent_pbe0": 4.764, "dielectric_dependent_pbe0_with_vibrations": 4.479}, "cations": {"Ca": {"anions_around": 5.0, "median_bond_angstrom": 2.335}, "La": {"anions_around": 6.147, "median_bond_angstrom": 2.447}}, "largest_force_left_ev_angstrom": 0.028, "structure_from_learned_potential": {"lattice_angstrom": [[11.813, 0.0, 0.0], [0.0, 11.813, 0.0], [0.0, 0.0, 11.813]], "sites_fractional": [["O", 0.0105, 0.3061, 0.5169], ["La", 0.8996, 0.1711, 0.5948], ["O", 0.7912, 0.3947, 0.3262], ["La", 0.3468, 0.335, 0.8452], ["O", 0.5379, 0.8369, 0.5196], ["O", 0.5822, 0.6448, 0.0656], ["O", 0.0282, 0.5514, 0.1679], ["La", 0.1995, 0.8821, 0.2271], ["La", 0.6804, 0.2334, 0.3296], ["La", 0.4046, 0.7259, 0.0661], ["O", 0.9309, 0.0128, 0.7027], ["O", 0.3903, 0.8145, 0.2517], ["La", 0.125, 0.6129, 0.5609], ["Ca", 0.3979, 0.1946, 0.3912], ["O", 0.6167, 0.0131, 0.6714], ["O", 0.5634, 0.3584, 0.9718], ["O", 0.1711, 0.247, 0.7978], ["La", 0.3085, 0.6457, 0.7659], ["O", 0.4983, 0.6455, 0.6993], ["La", 0.4788, 0.4441, 0.5262], ["La", 0.7742, 0.9674, 0.8204], ["O", 0.0014, 0.8763, 0.1785], ["O", 0.1296, 0.9305, 0.8157], ["O", 0.6636, 0.9736, 0.1521], ["O", 0.9696, 0.3872, 0.9862], ["La", 0.8823, 0.6826, 0.7492], ["O", 0.3207, 0.5422, 0.1802], ["O", 0.7098, 0.1894, 0.5306], ["La", 0.0357, 0.4143, 0.7964], ["O", 0.5036, 0.396, 0.7393], ["La", 0.9269, 0.3555, 0.1828], ["La", 0.1986, 0.4561, 0.3222], ["La", 0.8789, 0.588, 0.017], ["O", 0.2389, 0.2944, 0.412], ["O", 0.379, 0.8007, 0.8697], ["O", 0.5368, 0.6137, 0.4016], ["La", 0.3087, 0.9821, 0.8934], ["La", 0.6834, 0.5671, 0.2522], ["O", 0.7657, 0.4585, 0.1039], ["Ca", 0.4801, 0.9834, 0.234], ["O", 0.1156, 0.0979, 0.5577], ["O", 0.9066, 0.013, 0.9715], ["Ca", 0.6939, 0.8059, 0.0517], ["O", 0.8824, 0.1129, 0.3497], ["O", 0.5531, 0.0763, 0.3821], ["La", 0.7727, 0.3155, 0.9408], ["O", 0.3933, 0.9819, 0.0629], ["O", 0.6066, 0.9115, 0.91], ["O", 0.2588, 0.0658, 0.2944], ["La", 0.0887, 0.1614, 0.3763], ["O", 0.8056, 0.6341, 0.4058], ["O", 0.3714, 0.5533, 0.928], ["O", 0.8519, 0.7806, 0.9255], ["O", 0.1086, 0.2833, 0.2154], ["La", 0.6625, 0.6707, 0.5404], ["O", 0.7222, 0.7934, 0.6971], ["La", 0.4619, 0.3968, 0.133], ["O", 0.0357, 0.5378, 0.4074], ["O", 0.2174, 0.4692, 0.7134], ["O", 0.998, 0.7579, 0.6136], ["O", 0.7902, 0.2133, 0.1226], ["La", 0.3773, 0.7329, 0.4326], ["La", 0.0364, 0.1153, 0.8607], ["O", 0.1566, 0.0411, 0.0169], ["La", 0.1092, 0.9124, 0.6213], ["O", 0.9101, 0.2579, 0.7762], ["La", 0.5795, 0.531, 0.8591], ["La", 0.2571, 0.1715, 0.1224], ["O", 0.7796, 0.5187, 0.8536], ["La", 0.8542, 0.0285, 0.1657], ["O", 0.1543, 0.7687, 0.3766], ["La", 0.9663, 0.6985, 0.2998], ["La", 0.5688, 0.2044, 0.693], ["O", 0.3016, 0.5481, 0.4703], ["O", 0.688, 0.1531, 0.861], ["La", 0.1801, 0.5373, 0.0396], ["O", 0.807, 0.6966, 0.1725], ["O", 0.0518, 0.6217, 0.8928], ["O", 0.263, 0.7702, 0.6134], ["O", 0.4563, 0.1964, 0.1648], ["O", 0.6743, 0.4811, 0.5667], ["La", 0.6665, 0.9811, 0.4939], ["O", 0.4285, 0.1434, 0.8531], ["O", 0.9648, 0.5279, 0.6553], ["O", 0.293, 0.3483, 0.0355], ["La", 0.0407, 0.8415, 0.9793], ["La", 0.5267, 0.8448, 0.7337], ["Ca", 0.2094, 0.2716, 0.6003], ["O", 0.2019, 0.7491, 0.065], ["La", 0.562, 0.1013, 0.0053], ["O", 0.4115, 0.251, 0.5779], ["O", 0.5218, 0.3527, 0.3434], ["La", 0.8663, 0.4529, 0.4978]]}, "structure_after_r2scan": {"lattice_angstrom": [[11.488, 0.146, 0.325], [0.146, 12.065, 0.212], [0.325, 0.212, 12.241]], "sites_fractional": [["O", 0.9959, 0.3063, 0.5215], ["La", 0.8953, 0.1794, 0.6314], ["O", 0.7897, 0.4031, 0.3333], ["La", 0.349, 0.3108, 0.8272], ["O", 0.5329, 0.8453, 0.516], ["O", 0.5723, 0.6377, 0.0964], ["O", 0.0296, 0.6132, 0.1215], ["La", 0.2002, 0.9047, 0.2309], ["La", 0.6753, 0.2442, 0.3558], ["La", 0.3905, 0.6933, 0.0572], ["O", 0.9399, 0.0307, 0.7388], ["O", 0.3865, 0.8236, 0.265], ["La", 0.107, 0.6679, 0.5316], ["Ca", 0.3903, 0.1824, 0.4244], ["O", 0.6192, 0.9969, 0.6703], ["O", 0.5664, 0.3436, 0.9146], ["O", 0.1593, 0.2435, 0.8], ["La", 0.2895, 0.6372, 0.7708], ["O", 0.4839, 0.639, 0.676], ["La", 0.4211, 0.4383, 0.5378], ["La", 0.7769, 0.9399, 0.8208], ["O", 0.9964, 0.8753, 0.1785], ["O", 0.1304, 0.9356, 0.8502], ["O", 0.6659, 0.9697, 0.1436], ["O", 0.9867, 0.4049, 0.9931], ["La", 0.8642, 0.6608, 0.7421], ["O", 0.3176, 0.5306, 0.1581], ["O", 0.7161, 0.1725, 0.534], ["La", 0.0494, 0.4231, 0.7874], ["O", 0.5233, 0.3811, 0.691], ["La", 0.9156, 0.3257, 0.1751], ["La", 0.2092, 0.4676, 0.3239], ["La", 0.855, 0.5696, 0.0227], ["O", 0.2434, 0.311, 0.4324], ["O", 0.3723, 0.7847, 0.8687], ["O", 0.5298, 0.6014, 0.4166], ["La", 0.304, 0.9657, 0.9347], ["La", 0.6676, 0.5622, 0.2664], ["O", 0.7329, 0.4221, 0.1053], ["Ca", 0.4929, 0.9792, 0.2415], ["O", 0.0927, 0.0973, 0.5547], ["O", 0.8998, 0.9646, 0.9749], ["Ca", 0.6843, 0.7992, 0.0568], ["O", 0.894, 0.1603, 0.2906], ["O", 0.5594, 0.0756, 0.3821], ["La", 0.7734, 0.3098, 0.9242], ["O", 0.3944, 0.0168, 0.0904], ["O", 0.5977, 0.9045, 0.9145], ["O", 0.2546, 0.0882, 0.3093], ["La", 0.0838, 0.1878, 0.3822], ["O", 0.7949, 0.6412, 0.4013], ["O", 0.3932, 0.5438, 0.9161], ["O", 0.8459, 0.7445, 0.9215], ["O", 0.1161, 0.3255, 0.2197], ["La", 0.6518, 0.6759, 0.5383], ["O", 0.7032, 0.7757, 0.7069], ["La", 0.4893, 0.4106, 0.0742], ["O", 0.0362, 0.5508, 0.3886], ["O", 0.2545, 0.4451, 0.7062], ["O", 0.9818, 0.7909, 0.6394], ["O", 0.8706, 0.1903, 0.0499], ["La", 0.3771, 0.744, 0.4379], ["La", 0.0247, 0.1192, 0.9017], ["O", 0.1564, 0.0785, 0.0398], ["La", 0.1068, 0.9299, 0.6611], ["O", 0.9145, 0.2794, 0.7834], ["La", 0.5905, 0.5138, 0.7915], ["La", 0.2804, 0.1864, 0.1335], ["O", 0.7882, 0.504, 0.8598], ["La", 0.8595, 0.0223, 0.1531], ["O", 0.1368, 0.7824, 0.3711], ["La", 0.9576, 0.7019, 0.2775], ["La", 0.566, 0.1821, 0.697], ["O", 0.2824, 0.5704, 0.4658], ["O", 0.7037, 0.1366, 0.8419], ["La", 0.1665, 0.4913, 0.0351], ["O", 0.7919, 0.6856, 0.1713], ["O", 0.1076, 0.5989, 0.8754], ["O", 0.2512, 0.7768, 0.6156], ["O", 0.4901, 0.2283, 0.1399], ["O", 0.74, 0.5379, 0.6338], ["La", 0.6689, 0.9785, 0.496], ["O", 0.4297, 0.1219, 0.8573], ["O", 0.9937, 0.5392, 0.6406], ["O", 0.3018, 0.3378, 0.0102], ["La", 0.0346, 0.812, 0.9899], ["La", 0.5135, 0.8391, 0.7358], ["Ca", 0.1923, 0.2556, 0.6113], ["O", 0.2241, 0.8195, 0.0626], ["La", 0.5664, 0.0953, 0.9963], ["O", 0.3865, 0.2166, 0.6084], ["O", 0.5115, 0.336, 0.3978], ["La", 0.881, 0.4684, 0.4932]]}, "run_times": ["r²SCAN and HSE06 on the channel's crystal in our DFT code (8 atoms): 26 s on 16 vCPUs (Intel Xeon).", "melt, quench and vibrations of the glass with PET-MAD, 6 runs (93 atoms): 1,670 to 1,795 s each on 4 vCPUs (AMD EPYC).", "r²SCAN relaxation of the glass in our DFT code, 6 runs (93 atoms): 299 to 1,258 s each on 16 vCPUs (AMD EPYC, Intel Xeon).", "levels of the glass in our DFT code, once with HSE06 and twice with dielectric-dependent PBE0, 6 runs (93 atoms): 325 to 815 s each on 16 vCPUs (AMD EPYC, Intel Xeon).", "melt and quench of the insulator on the channel with PET-MAD, 10 runs (202 atoms): 505 to 1,480 s each on 16 vCPUs (AMD EPYC, Intel Xeon).", "r²SCAN relaxation of the stack in our DFT code, 10 runs (202 atoms): 169 to 538 s each on 16 vCPUs (AMD EPYC, Intel Xeon)."]}